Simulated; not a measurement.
{"formula": "LiFe3O4", "space_group": "P-1", "property": "band gap", "method": {"name": "HSE06, without phonons or spin–orbit coupling", "program": "dft", "known_error": "In our tests on 44 magnetic insulators of 3d metals, HSE06 missed the measured gap, mostly an edge of absorption, by 0.7 eV on average, and was usually too wide."}, "notes": ["Whether the gap is direct is judged in the zone of the magnetic cell, which is twice as large as the crystal's primitive cell and folds its bands.", "The remaining notes are on the crystal's structure and ground state.", "r²SCAN+U can choose the wrong magnetic order, or give one to a crystal that really has none.", "With a U, an order of the d orbitals can distort a crystal far more than it really does."], "caution": "The crystal's structure or ground state is in some doubt; see the notes after the results.", "values": {"band_gap_eV": 1.37, "gap_type": "indirect, but nearly direct", "least_direct_gap_eV": 1.4, "sizes_of_the_largest_moments_within_atomic_spheres_μB": {"Fe": 3.98}}, "structure": {"cell": {"a": 3.033, "b": 5.122, "c": 5.125, "alpha": 107.19, "beta": 90.17, "gamma": 90.27}, "sites": [["Li", "1a", 0, 0, 0], ["Fe", "1e", 0.5, 0.5, 0], ["Fe", "1f", 0.5, 0, 0.5], ["Fe", "1g", 0, 0.5, 0.5], ["O", "2i", 0.0001, 0.262, 0.7768], ["O", "2i", 0.48, 0.7437, 0.7419]], "relaxed_in": "r²SCAN+U (U = 2.5 eV on Fe)", "starting_structure": "a calculated one from the Materials Project"}, "ground_state": {"method": "r²SCAN+U", "program": "dft", "energy_above_hull_meV_per_atom": 27, "band_gap_eV": 0.97, "magnetic_order": "antiferromagnetic"}, "notes_on_the_results": {"notes": ["The remaining notes are on the crystal's structure and ground state.", "The crystal's relaxation began in space group P2/m with 8 atoms in the primitive cell, and didn't keep that symmetry.", "The lowest calculated mixture of competing phases rests on the fitted energy of Fe, with which that metal's compounds are usually off by 0.1 eV for each of its atoms, and seldom by over 0.3. Alloys and other metal-rich compounds of Fe are left out in r²SCAN+U, and one of them might lower the mixture.", "In rougher runs, whose k-points may differ, another magnetic order lies only 1.5 meV per Fe above the one that is given, and has a gap in r²SCAN+U that is about 0.4 eV narrower."]}, "run_times": {"this_property": ["HSE06 single point with band energies, 2 runs (16 atoms, 48 k-points, bands at 4 k-points, spin-polarised): 43 to 49 s each on 16 vCPUs (Intel Xeon).", "PBEsol+U single point, 2 runs (16 atoms, 3×3×3 k-mesh, spin-polarised): 10 to 13 s each on 4 vCPUs (Intel Xeon).", "PBEsol+U search for the lowest filling of the orbitals (16 atoms, 3×3×3 k-mesh, spin-polarised, light settings): 17 s on 4 vCPUs (Intel Xeon).", "Together these used 27 vCPU-minutes."]}}